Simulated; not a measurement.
{"material": "Au(001) on CoSi(001) (FeSi structure)", "family": "metal films on silicides and a germanide", "design": {"metal": "Au(001)", "substrate": "CoSi(001)"}, "interface": "Au(001) on CoSi(001) (FeSi structure)", "metal_structure": "fcc", "model": "A clean film on a clean face, at 0 K. It is strained to a common cell with at least six of its atoms to a layer, and never to a smaller one or a multiple of that, even where the two lattices match, so it usually meets the face at many different sites. The work of adhesion is the work to part them, or twice the metal's surface energy if that is less. The contact angle follows from it by the Young–Dupré equation.", "method": "r²SCAN+rVV10 with PAW at 450 eV, in the DFT code. The learned potential PET-MAD searched for the face's reconstruction and the film's placing, and DFT relaxed the lowest that it found, with the ceramic's lower half held and the film's outer layers rigid. There is no dipole correction. Each material's crystal and surface energy, and an insulator's band edges, were calculated once beforehand, and aren't among this design's timed runs.", "check_against_measurements": {"summary": "No measurement of wetting was found for these crystals, so the values are unchecked. On insulating oxides and halides, the same method's changes were 0.73 J/m² off, against 0.84 for predicting none.", "properties": {}}, "work_of_adhesion_J_per_m2": 2.59, "work_to_part_J_per_m2": 2.59, "work_to_part_before_sides_relax_J_per_m2": 2.78, "work_to_part_by_PET_MAD_J_per_m2": 1.99, "given_back_as_sides_relax_J_per_m2": {"film": 0.15, "ceramic": 0.04}, "contact_angle_degrees": 30, "metal_surface_energy_J_per_m2": 1.39, "ceramic_surface_energy_mean_of_both_faces_J_per_m2": 2.4, "first_layer_above_highest_ceramic_atom_angstrom": 1.95, "first_layer_to_nearest_ceramic_atom": {"Au–Co": {"least_angstrom": 2.48, "mean_angstrom": 2.69, "film_atoms": 9, "film_atoms_near_the_least": 6, "near_means_within_angstrom": 0.35}, "Au–Si": {"least_angstrom": 2.37, "mean_angstrom": 2.64, "film_atoms": 9, "film_atoms_near_the_least": 7, "near_means_within_angstrom": 0.35}}, "in_the_top_angstrom_of_a_cell_of_the_bare_face": "2 Si and 2 Co", "area_angstrom2": 76.6, "film_principal_strains": [0.0061, 0.0061], "angle_as_laid_between_film_shortest_in_plane_bond_and_face_shortest_repeat_degrees": 0.0, "k_mesh": [3, 3, 1], "crystals": ["CoSi is indexed in P213, with a = 4.376 Å, as DFT relaxed it. It started from the Crystallography Open Database's entry 1010036, which PET-MAD relaxed first."], "structure_relaxed_by_PET_MAD": {"cell_angstrom": [[8.751, 0.0, 0.0], [0.0, 8.751, 0.0], [0.0, 0.0, 26.644]], "elements": ["Co", "Co", "Co", "Co", "Si", "Si", "Si", "Si", "Si", "Si", "Si", "Si", "Co", "Co", "Co", "Co", "Co", "Co", "Co", "Co", "Si", "Si", "Si", "Si", "Si", "Si", "Si", "Si", "Co", "Co", "Co", "Co", "Co", "Co", "Co", "Co", "Si", "Si", "Si", "Si", "Si", "Si", "Si", "Si", "Co", "Co", "Co", "Co", "Co", "Co", "Co", "Co", "Si", "Si", "Si", "Si", "Si", "Si", "Si", "Si", "Co", "Co", "Co", "Co", "Au", "Au", "Au", "Au", "Au", "Au", "Au", "Au", "Au", "Au", "Au", "Au", "Au", "Au", "Au", "Au", "Au", "Au", "Au", "Au", "Au", "Au", "Au", "Au", "Au", "Au", "Au", "Au", "Au", "Au", "Au", "Au", "Au", "Au", "Au", "Au"], "positions_angstrom": [[3.882, 2.608, 5.547], [3.882, 6.984, 5.547], [8.257, 2.608, 5.547], [8.257, 6.984, 5.547], [1.685, 1.8, 5.5], [1.685, 6.176, 5.5], [6.061, 1.8, 5.5], [6.061, 6.176, 5.5], [3.946, 0.416, 6.126], [3.946, 4.792, 6.126], [8.322, 0.416, 6.126], [8.322, 4.792, 6.126], [1.721, 3.952, 6.346], [1.721, 8.328, 6.346], [6.097, 3.952, 6.346], [6.097, 8.328, 6.346], [2.627, 1.715, 7.622], [2.627, 6.091, 7.622], [7.002, 1.715, 7.622], [7.002, 6.091, 7.622], [0.401, 2.591, 7.635], [0.401, 6.967, 7.635], [4.776, 2.591, 7.635], [4.776, 6.967, 7.635], [2.598, 3.966, 8.458], [2.598, 8.342, 8.458], [6.973, 3.966, 8.458], [6.973, 8.342, 8.458], [0.456, 0.456, 8.503], [0.456, 4.831, 8.503], [4.831, 0.456, 8.503], [4.831, 4.831, 8.503], [3.909, 2.649, 9.759], [3.91, 7.023, 9.77], [8.293, 2.642, 9.758], [8.29, 7.018, 9.77], [1.772, 1.765, 9.84], [1.772, 6.141, 9.849], [6.152, 1.76, 9.827], [6.148, 6.137, 9.841], [3.963, 0.406, 10.646], [3.977, 4.788, 10.652], [8.361, 0.388, 10.674], [8.36, 4.771, 10.661], [1.748, 3.896, 10.691], [1.728, 8.264, 10.704], [6.124, 3.888, 10.666], [6.108, 8.259, 10.665], [2.635, 1.749, 11.946], [2.652, 6.126, 11.972], [7.042, 1.736, 11.924], [7.033, 6.12, 11.953], [0.41, 2.578, 12.073], [0.418, 6.967, 12.142], [4.794, 2.592, 12.063], [4.804, 6.97, 12.181], [2.715, 3.979, 12.842], [2.724, 8.332, 12.831], [7.036, 3.955, 12.813], [7.002, 8.326, 12.8], [0.454, 0.412, 12.879], [0.477, 4.75, 12.788], [4.871, 0.456, 12.732], [4.872, 4.758, 12.756], [4.751, 5.598, 15.117], [4.606, 2.605, 14.643], [4.734, 8.42, 15.134], [1.954, 5.61, 14.76], [1.593, 2.551, 14.532], [1.828, 8.446, 15.062], [7.586, 5.513, 14.74], [7.471, 2.407, 14.679], [7.693, 8.368, 15.082], [6.247, 6.957, 17.09], [6.228, 4.022, 16.964], [6.18, 1.206, 17.035], [3.245, 6.977, 17.099], [3.233, 4.038, 16.953], [3.263, 1.25, 16.993], [0.376, 6.886, 17.024], [0.364, 4.051, 16.801], [0.358, 1.226, 16.993], [4.741, 5.527, 19.094], [4.741, 2.61, 19.094], [4.741, 8.444, 19.094], [1.824, 5.527, 19.094], [1.824, 2.61, 19.094], [1.824, 8.444, 19.094], [7.658, 5.527, 19.094], [7.658, 2.61, 19.094], [7.658, 8.444, 19.094], [6.199, 6.986, 21.144], [6.199, 4.068, 21.144], [6.199, 1.151, 21.144], [3.282, 6.986, 21.144], [3.282, 4.068, 21.144], [3.282, 1.151, 21.144], [0.365, 6.986, 21.144], [0.365, 4.068, 21.144], [0.365, 1.151, 21.144]]}, "structure_relaxed_by_DFT": {"cell_angstrom": [[8.751, 0.0, 0.0], [0.0, 8.751, 0.0], [0.0, 0.0, 26.644]], "elements": ["Co", "Co", "Co", "Co", "Si", "Si", "Si", "Si", "Si", "Si", "Si", "Si", "Co", "Co", "Co", "Co", "Co", "Co", "Co", "Co", "Si", "Si", "Si", "Si", "Si", "Si", "Si", "Si", "Co", "Co", "Co", "Co", "Co", "Co", "Co", "Co", "Si", "Si", "Si", "Si", "Si", "Si", "Si", "Si", "Co", "Co", "Co", "Co", "Co", "Co", "Co", "Co", "Si", "Si", "Si", "Si", "Si", "Si", "Si", "Si", "Co", "Co", "Co", "Co", "Au", "Au", "Au", "Au", "Au", "Au", "Au", "Au", "Au", "Au", "Au", "Au", "Au", "Au", "Au", "Au", "Au", "Au", "Au", "Au", "Au", "Au", "Au", "Au", "Au", "Au", "Au", "Au", "Au", "Au", "Au", "Au", "Au", "Au", "Au", "Au"], "positions_angstrom": [[3.882, 2.608, 5.547], [3.882, 6.984, 5.547], [8.257, 2.608, 5.547], [8.257, 6.984, 5.547], [1.685, 1.8, 5.5], [1.685, 6.176, 5.5], [6.061, 1.8, 5.5], [6.061, 6.176, 5.5], [3.946, 0.416, 6.126], [3.946, 4.792, 6.126], [8.322, 0.416, 6.126], [8.322, 4.792, 6.126], [1.721, 3.952, 6.346], [1.721, 8.328, 6.346], [6.097, 3.952, 6.346], [6.097, 8.328, 6.346], [2.627, 1.715, 7.622], [2.627, 6.091, 7.622], [7.002, 1.715, 7.622], [7.002, 6.091, 7.622], [0.401, 2.591, 7.635], [0.401, 6.967, 7.635], [4.776, 2.591, 7.635], [4.776, 6.967, 7.635], [2.598, 3.966, 8.458], [2.598, 8.342, 8.458], [6.973, 3.966, 8.458], [6.973, 8.342, 8.458], [0.456, 0.456, 8.503], [0.456, 4.831, 8.503], [4.831, 0.456, 8.503], [4.831, 4.831, 8.503], [3.908, 2.644, 9.777], [3.911, 7.019, 9.789], [8.294, 2.639, 9.775], [8.292, 7.016, 9.786], [1.767, 1.77, 9.844], [1.768, 6.145, 9.85], [6.151, 1.764, 9.834], [6.143, 6.142, 9.842], [3.959, 0.409, 10.64], [3.97, 4.784, 10.651], [8.357, 0.392, 10.675], [8.351, 4.77, 10.658], [1.748, 3.906, 10.699], [1.73, 8.279, 10.702], [6.127, 3.896, 10.672], [6.114, 8.272, 10.664], [2.635, 1.755, 11.959], [2.648, 6.131, 11.976], [7.045, 1.736, 11.944], [7.024, 6.129, 11.955], [0.413, 2.577, 12.074], [0.409, 6.967, 12.11], [4.795, 2.586, 12.058], [4.8, 6.962, 12.152], [2.713, 3.978, 12.842], [2.738, 8.332, 12.808], [7.05, 3.961, 12.806], [7.002, 8.323, 12.788], [0.461, 0.406, 12.892], [0.483, 4.764, 12.781], [4.875, 0.45, 12.726], [4.879, 4.752, 12.75], [4.783, 5.611, 15.077], [4.586, 2.603, 14.659], [4.763, 8.423, 15.113], [1.98, 5.583, 14.734], [1.576, 2.502, 14.513], [1.853, 8.421, 15.031], [7.614, 5.511, 14.722], [7.436, 2.412, 14.686], [7.707, 8.379, 15.049], [6.27, 6.95, 17.011], [6.248, 4.014, 16.874], [6.193, 1.197, 16.956], [3.255, 6.965, 17.02], [3.243, 4.031, 16.864], [3.275, 1.244, 16.91], [0.392, 6.861, 16.914], [0.385, 4.03, 16.7], [0.376, 1.208, 16.928], [4.749, 5.521, 18.944], [4.749, 2.604, 18.944], [4.749, 8.438, 18.944], [1.832, 5.521, 18.944], [1.832, 2.604, 18.944], [1.832, 8.438, 18.944], [7.666, 5.521, 18.944], [7.666, 2.604, 18.944], [7.666, 8.438, 18.944], [6.208, 6.98, 20.994], [6.208, 4.063, 20.994], [6.208, 1.146, 20.994], [3.291, 6.98, 20.994], [3.291, 4.063, 20.994], [3.291, 1.146, 20.994], [0.374, 6.98, 20.994], [0.374, 4.063, 20.994], [0.374, 1.146, 20.994]]}, "run_times": ["search of a film's placings with PET-MAD (100 atoms): 64 s on 16 vCPUs (AMD EPYC).", "r²SCAN+rVV10 relaxation of a slab, 5 runs (36 to 100 atoms): 61 to 253 s each on 16 vCPUs (AMD EPYC, Intel Xeon)."]}